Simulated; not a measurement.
{"formula": "Dy2O3", "space_group": "Ia-3", "property": "a dopant's or impurity's charge states, levels and formation energy", "of": {"defect": "interstitial Mo"}, "series": ["Guests between the atoms in Dy2O3 (Ia-3)", "Mo between the atoms in different crystals"], "results": {"r²SCAN": {"method": {"name": "r²SCAN supercell at one k-point, searched from several starting structures in PBEsol, corrected for its size, and set against HSE06's band edges, with the energies of the states that are stable or nearly so from a larger supercell of 160 atoms", "program": "VASP 6.6.1 for the supercells and the alignment of the band edges, and our DFT code for the host's permittivities, gap in HSE06 and competing phases, with our own scripts for the search, the relaxations and the size correction", "known_error": "As it's run here, against 10 measured levels of interstitials (all in Si or Ge), this method was 0.08 eV off on average, or 7% of the gap (18% at worst), where guessing mid-gap is 27% off. Any that it didn't find in the gap (2) count as at its edge. That passed our mark. As it's run here, against 33 measured levels of 4d and 5d metals on a site (21 in Si or Ge), this method was 0.18 eV off on average, or 14% of the gap (35% at worst), and mostly too high, where guessing mid-gap is 26% off. Any that it didn't find in the gap (5) count as at its edge. That passed our mark. The tests of the method as it's run here weren't blind: the calculation, and our rules for which values count, were refined after results on those cases had been seen, though nothing was fitted to them. Formation energies were checked only for 8 interstitial 3d metals in Si, and were 0.43 eV (16%) from measured ones on average, and mostly too low.", "formation_energies": "They are VASP's, all lowered by 0.21 eV, which is our DFT code's difference from it on single points at a charge of +3, each with its own elements. That is because VASP's PAW files here are lighter. For these runs in our DFT code, VASP's structures were stretched evenly by 0.67% in length, to its own lattice for this crystal."}, "values": {"host_band_gap_in_HSE06_eV": 5.45, "stable_charges": [6, 5, 4, 3, 2, 1, 0], "further_charges_may_be_stable": true, "transition_levels": [{"charges": "+6/+5", "above_valence_band_eV": 0.9, "below_conduction_band_eV": 4.55}, {"charges": "+5/+4", "above_valence_band_eV": 1.3, "below_conduction_band_eV": 4.16}, {"charges": "+4/+3", "above_valence_band_eV": 1.44, "below_conduction_band_eV": 4.01}, {"charges": "+3/+2", "above_valence_band_eV": 2.92, "below_conduction_band_eV": 2.54}, {"charges": "+2/+1", "above_valence_band_eV": 3.16, "below_conduction_band_eV": 2.3}, {"charges": "+1/0", "above_valence_band_eV": 4.19, "below_conduction_band_eV": 1.27}], "formation_energy_with_fermi_level_at_valence_band_top_eV": {"+6": -8.81, "+5": -7.91, "+4": -6.61, "+3": -5.17, "+2": -2.25, "+1": 0.9, "0": 5.09}, "formation_energy_with_fermi_level_in_mid_gap_eV": 3.01, "growth_for_these_energies": {"favours_the_defect": "most", "chemical_potentials_from_elements_at_0_K_eV": {"Mo": 0.0}, "in_equilibrium_with": ["elemental Mo"]}, "unpaired_electrons": {"+6": 0, "+5": 1, "+4": 2, "+3": 3, "+2": 2, "+1": 1, "0": 0}, "capture_of_a_carrier": {"charge_before": 2, "captures": "hole", "zero_phonon_line_eV": 2.92, "relaxation_energy_eV": 0.87, "mean_phonon_energy_meV": 55, "huang_rhys_factor": 15.7, "classical_barrier_to_nonradiative_capture_eV": 1.2, "emission_peak_if_radiative_eV": 2.05, "emission_width_at_300_K_eV": 0.58}}, "bader_charges": {"method": "Bader's partition of r²SCAN's density in our DFT code, on VASP's structures and spins, in units of e. They are usually much smaller than formal charges. For these runs in our DFT code, VASP's structures were stretched evenly by 0.67% in length, to its own lattice for this crystal.", "by_the_cell's_charge": {"+6": {"guest": 2.75, "nearest_neighbours": [{"element": "O", "count": 6, "mean_charge": -1.23, "in_the_perfect_crystal": -1.44}]}, "+5": {"guest": 2.45, "nearest_neighbours": [{"element": "O", "count": 6, "mean_charge": -1.29, "in_the_perfect_crystal": -1.44}]}, "+4": {"guest": 2.11, "nearest_neighbours": [{"element": "O", "count": 6, "mean_charge": -1.33, "in_the_perfect_crystal": -1.44}]}, "+3": {"guest": 1.72, "nearest_neighbours": [{"element": "O", "count": 6, "mean_charge": -1.37, "in_the_perfect_crystal": -1.44}]}, "+2": {"guest": 1.32, "nearest_neighbours": [{"element": "O", "count": 6, "mean_charge": -1.39, "in_the_perfect_crystal": -1.44}]}, "+1": {"guest": 0.93, "nearest_neighbours": [{"element": "O", "count": 6, "mean_charge": -1.4, "in_the_perfect_crystal": -1.44}]}, "0": {"guest": 0.51, "nearest_neighbours": [{"element": "Dy", "count": 6, "mean_charge": 2.05, "in_the_perfect_crystal": 2.16}, {"element": "O", "count": 6, "mean_charge": -1.41, "in_the_perfect_crystal": -1.44}]}}}, "second_code": {"method": "Our DFT code repeated the stable states in r²SCAN as single points on VASP's structures and spins, with its own PAW files and its own energies of the elements. It then searched each for a lower electronic state, with the spin free and the atoms held. The structures, the band edges, any change in a larger supercell and any hydrogen-like estimate are taken from the first calculation, so those aren't checked. For these runs in our DFT code, VASP's structures were stretched evenly by 0.67% in length, to its own lattice for this crystal.", "levels_above_valence_band": {"(+6/+5)": {"VASP_eV": 0.9, "dft_eV": 0.95, "difference_as_percent_of_the_gap": 0.9}, "(+5/+4)": {"VASP_eV": 1.3, "dft_eV": 1.31, "difference_as_percent_of_the_gap": 0.2}, "(+4/+3)": {"VASP_eV": 1.44, "dft_eV": 1.47, "difference_as_percent_of_the_gap": 0.5}, "(+3/+2)": {"VASP_eV": 2.92, "dft_eV": 2.93, "difference_as_percent_of_the_gap": 0.3}, "(+2/+1)": {"VASP_eV": 3.16, "dft_eV": 3.17, "difference_as_percent_of_the_gap": 0.2}, "(+1/0)": {"VASP_eV": 4.19, "dft_eV": 4.18, "difference_as_percent_of_the_gap": -0.1}}, "formation_energy_from_the_elements_in_mid_gap": {"VASP_eV": 3.22, "dft_eV": 3.01, "difference_as_percent": -6.6}, "search_by_charge": {"+6": "It found no state more than 0.05 eV lower.", "+5": "It found no state more than 0.05 eV lower.", "+4": "It found no state more than 0.05 eV lower.", "+3": "It found no state more than 0.05 eV lower.", "+2": "It found no state more than 0.05 eV lower.", "+1": "It found no state more than 0.05 eV lower.", "0": "It found no state more than 0.05 eV lower."}}, "g0w0": {"method": "Our DFT code ran G₀W₀ from r²SCAN, without spin–orbit coupling, on the host's own cell, with a k-mesh of 2×2×2, and on the defect's closed shells, with the supercell's 80 sites and one k-point. A closed shell's quasiparticle gives the level with the atoms held, and our own code corrects that for the cell's size, taking its charge as a point. VASP's energy of the relaxation that follows is added where an electron leaves, and subtracted where one arrives. A level that takes several electrons at once is the mean of its steps. These levels weren't converged in the cell's size or checked against measurements, and a d or f level can depend strongly on the functional from which G₀W₀ starts.", "host's_gap_eV": 5.9, "levels": {"(+6/+5)": {"r²SCAN's_level_as_percent_of_HSE06's_gap": 17, "G₀W₀'s_level_above_its_valence_band_eV": 0.89, "as_percent_of_its_gap": 15, "steps": [{"from_charge": 6, "to_charge": 5, "G₀W₀'s_level_with_the_atoms_held_eV": 1.91, "r²SCAN's_relaxation_energy_eV": 0.97, "change_in_a_larger_supercell_eV": -0.05}]}, "(+1/0)": {"r²SCAN's_level_as_percent_of_HSE06's_gap": 77, "G₀W₀'s_level_above_its_valence_band_eV": 4.33, "as_percent_of_its_gap": 73, "steps": [{"from_charge": 0, "to_charge": 1, "G₀W₀'s_level_with_the_atoms_held_eV": 3.57, "r²SCAN's_relaxation_energy_eV": 0.77, "change_in_a_larger_supercell_eV": -0.01}]}}}}, "HSE06": {"method": {"name": "HSE06 supercell at one k-point, with the atoms relaxed from where r²SCAN left them after a search in PBEsol, and corrected for its size, with r²SCAN's changes of energy in a larger supercell of 160 atoms", "program": "Our DFT code, after the semilocal runs in VASP 6.6.1, with our own scripts for the search, the relaxations and the size correction", "known_error": "As it's run here, against 9 measured levels of interstitials (all in Si or Ge), this method was 0.13 eV off on average, or 12% of the gap (28% at worst), where guessing mid-gap is 26% off. Any that it didn't find in the gap (2) count as at its edge. That missed our pass mark, since it lacked over a fifth of the levels. It gave no value for 1 more. As it's run here, against 33 measured levels of 4d and 5d metals on a site (21 in Si or Ge), this method was 0.12 eV off on average, or 10% of the gap (32% at worst), and mostly too high, where guessing mid-gap is 26% off. Any that it didn't find in the gap (6) count as at its edge. That passed our mark. The tests of the method as it's run here weren't blind: the calculation, and our rules for which values count, were refined after results on those cases had been seen, though nothing was fitted to them."}, "values": {"host_band_gap_eV": 5.46, "stable_charges": [6, 5, 4, 3, 2, 1, 0], "further_charges_may_be_stable": true, "transition_levels": [{"charges": "+6/+5", "above_valence_band_eV": 0.64, "below_conduction_band_eV": 4.82}, {"charges": "+5/+4", "above_valence_band_eV": 1.11, "below_conduction_band_eV": 4.36}, {"charges": "+4/+3", "above_valence_band_eV": 1.33, "below_conduction_band_eV": 4.13}, {"charges": "+3/+2", "above_valence_band_eV": 2.83, "below_conduction_band_eV": 2.63}, {"charges": "+2/+1", "above_valence_band_eV": 3.18, "below_conduction_band_eV": 2.28}, {"charges": "+1/0", "above_valence_band_eV": 4.25, "below_conduction_band_eV": 1.22}], "capture_of_a_carrier": {"charge_before": 2, "captures": "hole", "zero_phonon_line_eV": 2.83, "relaxation_energy_eV": 0.91, "mean_phonon_energy_meV": 58, "huang_rhys_factor": 15.9, "classical_barrier_to_nonradiative_capture_eV": 1.01, "emission_peak_if_radiative_eV": 1.92, "emission_width_at_300_K_eV": 0.6}}}, "DD-RSH-CAM": {"method": {"name": "DD-RSH-CAM supercell at one k-point, with the atoms relaxed from where r²SCAN left them after a search in PBEsol, and corrected for its size, with r²SCAN's changes of energy in a larger supercell of 160 atoms", "program": "Our DFT code, after the semilocal runs in VASP 6.6.1, with our own scripts for the search, the relaxations and the size correction", "known_error": "As it's run here, against 9 measured levels of interstitials (all in Si or Ge), this method was 0.23 eV off on average, or 20% of the gap (54% at worst), and mostly too high, where guessing mid-gap is 26% off. Any that it didn't find in the gap (2) count as at its edge. That missed our pass mark, since it lacked over a fifth of the levels. It gave no value for 1 more. As it's run here, against 31 measured levels of 4d and 5d metals on a site (21 in Si or Ge), this method was 0.17 eV off on average, or 13% of the gap (32% at worst), and mostly too high, where guessing mid-gap is 25% off. Any that it didn't find in the gap (6) count as at its edge. That passed our mark. It gave no value for 2 more. The tests of the method as it's run here weren't blind: the calculation, and our rules for which values count, were refined after results on those cases had been seen, though nothing was fitted to them."}, "values": {"host_band_gap_eV": 6.73, "stable_charges": [6, 5, 4, 3, 2, 1, 0], "further_charges_may_be_stable": true, "transition_levels": [{"charges": "+6/+5", "above_valence_band_eV": 1.28, "below_conduction_band_eV": 5.44}, {"charges": "+5/+4", "above_valence_band_eV": 1.66, "below_conduction_band_eV": 5.07}, {"charges": "+4/+3", "above_valence_band_eV": 2.08, "below_conduction_band_eV": 4.64}, {"charges": "+3/+2", "above_valence_band_eV": 3.91, "below_conduction_band_eV": 2.82}, {"charges": "+2/+1", "above_valence_band_eV": 4.23, "below_conduction_band_eV": 2.5}, {"charges": "+1/0", "above_valence_band_eV": 5.31, "below_conduction_band_eV": 1.41}], "capture_of_a_carrier": {"charge_before": 2, "captures": "hole", "zero_phonon_line_eV": 3.91, "relaxation_energy_eV": 0.99, "mean_phonon_energy_meV": 59, "huang_rhys_factor": 16.7, "classical_barrier_to_nonradiative_capture_eV": 2.15, "emission_peak_if_radiative_eV": 2.92, "emission_width_at_300_K_eV": 0.63}}}}, "agreement": "The functionals r²SCAN, HSE06 and DD-RSH-CAM agree that this defect can turn positive (a donor level), and that it is stable at a charge of +6, +5, +4, +3, +2, +1 and 0. A level counts here however deep it is, and needn't dope the crystal. Further charges may be stable in each. Of the levels that can be compared, (+6/+5) differs most: r²SCAN, HSE06 and DD-RSH-CAM put it 17%, 12% and 19% of the way up their gaps, and differ by 7% of the gap. These results aren't independent: the hybrids start from r²SCAN's structures and spins, or from each other's, and try no other charge, and r²SCAN takes HSE06's band edges.", "formation_energy_from_the_elements_in_mid_gap": {"about": "The guest comes from its element at 0 K, and any atom that it replaces returns to its own, so no compound limits their chemical potentials. The Fermi level is in the middle of HSE06's gap, and each method has its own lowest charge there. The elements have r²SCAN's structures and magnetic orders in each method, but for weak moments and moves worth under 0.05 eV, and any change that r²SCAN found in a larger supercell is added in each. Unless it's noted otherwise, the r²SCAN and rev-vdW-DF2 values are VASP's, shifted by our DFT code's difference from it on single points in r²SCAN. The HSE06 value comes from the same code and supercells as its levels, with no dispersion forces. The rev-vdW-DF2 value comes from single points in VASP on r²SCAN's structures and spins, at each charge within 0.5 eV of the lowest in r²SCAN. HSE06's and rev-vdW-DF2's formation energies haven't been checked against measurements. The charge in mid-gap is +3 in r²SCAN, +2 in rev-vdW-DF2. The shift of VASP's values is 0.21 eV downwards.", "r²SCAN": {"program": "VASP, shifted towards our DFT code", "charge": 3, "energy_eV": 3.01}, "HSE06": {"no_value": "It isn't settled in this method."}, "rev-vdW-DF2": {"program": "VASP, shifted towards our DFT code", "charge": 2, "energy_eV": 3.45}, "agreement": {"on_the_sign": "they agree", "spread_eV": 0.44, "spread_as_percent_of_the_mean_size": 14}}, "explaining_quantities": {"about": "These are for the first supercell, and the charges that came out stable, except those whose energy is only an estimate. Each functional relaxes from the last one's structure, and stops once it's predicted to gain under 8 meV more (16 in r²SCAN, after its first step), so distances may be a few hundredths of an Å off its own minimum, or still the last one's. One k-point can split bonds that should be equal, by as much as 6% for a soft centre in a narrow gap, and so a splitting of that size doesn't show a real distortion. A guest's move off its site may be false too. Orbitals are Kohn–Sham ones at the supercell's one k-point, which misses the band edges, and count from that functional's own valence-band top with no correction for the cell's charge, so they aren't transition levels. The nearest atoms needn't all be bonded.", "host_band_edges_on_r²SCAN's_structure_with_the_mean_potentials_aligned": {"r²SCAN": {"valence_band_top_eV": 0.0, "conduction_band_bottom_eV": 4.52}, "HSE06": {"valence_band_top_eV": -0.75, "conduction_band_bottom_eV": 4.7}}, "host_static_permittivity_in_r²SCAN_principal_values": [12.7, 12.7, 12.7], "r²SCAN": {"moments_and_shares": "within VASP's atomic spheres", "by_charge": {"+6": {"nearest_atoms_Å": {"O": [1.93, 1.93, 1.93, 1.96, 1.96, 1.97]}, "largest_move_of_a_host_atom_Å": 0.78, "the_cell's_moment_μB": 0, "highest_filled_orbital": {"eV": -0.24, "percent_on_the_guest": 0}, "lowest_empty_orbital": {"eV": 1.86, "percent_on_the_guest": 66}}, "+5": {"nearest_atoms_Å": {"O": [1.9, 1.93, 1.98, 2.04, 2.06, 2.17]}, "largest_move_of_a_host_atom_Å": 0.71, "the_cell's_moment_μB": 1, "moment_on_the_guest_μB": 0.79, "highest_filled_orbital": {"eV": 1.17, "percent_on_the_guest": 62}, "lowest_empty_orbital": {"eV": 2.04, "percent_on_the_guest": 66}}, "+4": {"nearest_atoms_Å": {"O": [2.02, 2.02, 2.03, 2.03, 2.11, 2.12]}, "largest_move_of_a_host_atom_Å": 0.4, "the_cell's_moment_μB": 2, "moment_on_the_guest_μB": 1.48, "highest_filled_orbital": {"eV": 1.21, "percent_on_the_guest": 63}, "lowest_empty_orbital": {"eV": 2.05, "percent_on_the_guest": 73}}, "+3": {"nearest_atoms_Å": {"O": [2.13, 2.13, 2.13, 2.13, 2.13, 2.13]}, "largest_move_of_a_host_atom_Å": 0.24, "the_cell's_moment_μB": 3, "moment_on_the_guest_μB": 2.28, "highest_filled_orbital": {"eV": 1.39, "percent_on_the_guest": 73}, "lowest_empty_orbital": {"eV": 3.2, "percent_on_the_guest": 63}}, "+2": {"nearest_atoms_Å": {"O": [2.19, 2.19, 2.2, 2.2, 2.21, 2.21]}, "largest_move_of_a_host_atom_Å": 0.22, "the_cell's_moment_μB": 2, "moment_on_the_guest_μB": 1.55, "highest_filled_orbital": {"eV": 2.5, "percent_on_the_guest": 65}, "lowest_empty_orbital": {"eV": 3.1, "percent_on_the_guest": 64}}, "+1": {"nearest_atoms_Å": {"O": [2.25, 2.25, 2.25, 2.25, 2.25, 2.25], "Dy": [2.81, 2.81, 2.81, 2.81, 2.81, 2.81]}, "largest_move_of_a_host_atom_Å": 0.14, "the_cell's_moment_μB": 1, "moment_on_the_guest_μB": 0.75, "highest_filled_orbital": {"eV": 2.53, "percent_on_the_guest": 65}, "lowest_empty_orbital": {"eV": 3.91, "percent_on_the_guest": 68}}, "0": {"nearest_atoms_Å": {"O": [2.3, 2.3, 2.3, 2.3, 2.3, 2.3], "Dy": [2.75, 2.76, 2.76, 2.77, 2.77, 2.77]}, "largest_move_of_a_host_atom_Å": 0.1, "the_cell's_moment_μB": 0, "highest_filled_orbital": {"eV": 3.19, "percent_on_the_guest": 68}, "lowest_empty_orbital": {"eV": 4.84, "percent_on_the_guest": 2}}}}, "HSE06": {"moments_and_shares": "Hirshfeld's and Voronoi's, in our DFT code", "by_charge": {"+6": {"nearest_atoms_Å": {"O": [1.91, 1.91, 1.91, 1.94, 1.94, 1.95]}, "largest_move_of_a_host_atom_Å": 0.8, "the_cell's_moment_μB": 0, "highest_filled_orbital": {"eV": -0.24, "percent_on_the_guest": 0}, "lowest_empty_orbital": {"eV": 2.89, "percent_on_the_guest": 53}}, "+5": {"nearest_atoms_Å": {"O": [1.88, 1.9, 1.96, 2.03, 2.04, 2.16]}, "largest_move_of_a_host_atom_Å": 0.72, "the_cell's_moment_μB": 1, "moment_on_the_guest_μB": 0.73, "highest_filled_orbital": {"eV": 1.04, "percent_on_the_guest": 51}, "lowest_empty_orbital": {"eV": 3.25, "percent_on_the_guest": 54}}, "+4": {"nearest_atoms_Å": {"O": [2.0, 2.0, 2.01, 2.01, 2.1, 2.1]}, "largest_move_of_a_host_atom_Å": 0.41, "the_cell's_moment_μB": 2, "moment_on_the_guest_μB": 1.39, "highest_filled_orbital": {"eV": 1.19, "percent_on_the_guest": 52}, "lowest_empty_orbital": {"eV": 3.3, "percent_on_the_guest": 59}}, "+3": {"nearest_atoms_Å": {"O": [2.12, 2.12, 2.12, 2.12, 2.12, 2.12]}, "largest_move_of_a_host_atom_Å": 0.26, "the_cell's_moment_μB": 3, "moment_on_the_guest_μB": 2.14, "highest_filled_orbital": {"eV": 1.39, "percent_on_the_guest": 61}, "lowest_empty_orbital": {"eV": 4.31, "percent_on_the_guest": 48}}, "+2": {"nearest_atoms_Å": {"O": [2.17, 2.17, 2.19, 2.19, 2.2, 2.2]}, "largest_move_of_a_host_atom_Å": 0.22, "the_cell's_moment_μB": 2, "moment_on_the_guest_μB": 1.46, "highest_filled_orbital": {"eV": 2.66, "percent_on_the_guest": 57}, "lowest_empty_orbital": {"eV": 4.31, "percent_on_the_guest": 50}}, "+1": {"nearest_atoms_Å": {"O": [2.24, 2.24, 2.24, 2.24, 2.24, 2.24]}, "largest_move_of_a_host_atom_Å": 0.14, "the_cell's_moment_μB": 1, "moment_on_the_guest_μB": 0.73, "highest_filled_orbital": {"eV": 2.77, "percent_on_the_guest": 59}, "lowest_empty_orbital": {"eV": 5.15, "percent_on_the_guest": 49}}, "0": {"nearest_atoms_Å": {"O": [2.29, 2.29, 2.29, 2.29, 2.29, 2.29], "Dy": [2.76, 2.76, 2.76, 2.77, 2.77, 2.77]}, "largest_move_of_a_host_atom_Å": 0.11, "the_cell's_moment_μB": 0, "highest_filled_orbital": {"eV": 3.62, "percent_on_the_guest": 58}, "lowest_empty_orbital": {"eV": 5.8, "percent_on_the_guest": 1}}}}, "DD-RSH-CAM": {"moments_and_shares": "Hirshfeld's and Voronoi's, in our DFT code", "by_charge": {"+6": {"nearest_atoms_Å": {"O": [1.88, 1.88, 1.88, 1.92, 1.92, 1.93]}, "largest_move_of_a_host_atom_Å": 0.8, "the_cell's_moment_μB": 0, "highest_filled_orbital": {"eV": -0.25, "percent_on_the_guest": 0}, "lowest_empty_orbital": {"eV": 4.36, "percent_on_the_guest": 53}}, "+5": {"nearest_atoms_Å": {"O": [1.87, 1.89, 1.95, 2.02, 2.04, 2.16]}, "largest_move_of_a_host_atom_Å": 0.72, "the_cell's_moment_μB": 1, "moment_on_the_guest_μB": 0.77, "highest_filled_orbital": {"eV": 0.77, "percent_on_the_guest": 49}, "lowest_empty_orbital": {"eV": 4.62, "percent_on_the_guest": 54}}, "+4": {"nearest_atoms_Å": {"O": [1.99, 1.99, 1.99, 2.0, 2.08, 2.09]}, "largest_move_of_a_host_atom_Å": 0.42, "the_cell's_moment_μB": 2, "moment_on_the_guest_μB": 1.44, "highest_filled_orbital": {"eV": 1.13, "percent_on_the_guest": 50}, "lowest_empty_orbital": {"eV": 4.85, "percent_on_the_guest": 59}}, "+3": {"nearest_atoms_Å": {"O": [2.11, 2.11, 2.11, 2.11, 2.11, 2.11]}, "largest_move_of_a_host_atom_Å": 0.27, "the_cell's_moment_μB": 3, "moment_on_the_guest_μB": 2.22, "highest_filled_orbital": {"eV": 1.36, "percent_on_the_guest": 61}, "lowest_empty_orbital": {"eV": 5.99, "percent_on_the_guest": 44}}, "+2": {"nearest_atoms_Å": {"O": [2.17, 2.17, 2.18, 2.18, 2.19, 2.19]}, "largest_move_of_a_host_atom_Å": 0.22, "the_cell's_moment_μB": 2, "moment_on_the_guest_μB": 1.52, "highest_filled_orbital": {"eV": 3.04, "percent_on_the_guest": 59}, "lowest_empty_orbital": {"eV": 5.96, "percent_on_the_guest": 46}}, "+1": {"nearest_atoms_Å": {"O": [2.24, 2.24, 2.24, 2.24, 2.24, 2.24], "Dy": [2.8, 2.8, 2.8, 2.8]}, "largest_move_of_a_host_atom_Å": 0.14, "the_cell's_moment_μB": 1, "moment_on_the_guest_μB": 0.75, "highest_filled_orbital": {"eV": 3.09, "percent_on_the_guest": 61}, "lowest_empty_orbital": {"eV": 6.69, "percent_on_the_guest": 43}}, "0": {"nearest_atoms_Å": {"O": [2.29, 2.29, 2.29, 2.29, 2.29, 2.29], "Dy": [2.76, 2.76, 2.76, 2.76, 2.76, 2.76]}, "largest_move_of_a_host_atom_Å": 0.1, "the_cell's_moment_μB": 0, "highest_filled_orbital": {"eV": 4.07, "percent_on_the_guest": 59}, "lowest_empty_orbital": {"eV": 7.1, "percent_on_the_guest": 1}}}}}, "structure": {"host": {"relaxed_in": "r²SCAN", "relaxed_by": "VASP 6.6.1", "cell": {"a": 10.599}, "sites": [["Dy", "8a", 0, 0, 0], ["Dy", "24d", 0.2823, 0, 0.25], ["O", "48e", 0.0986, 0.1412, 0.6295]], "starting_structure": "a calculated one from the Materials Project"}, "defect_in_r²SCAN": {"supercell_vectors_Å": [[0.0, 0.0, -10.599], [0.0, 10.599, 0.0], [10.599, 0.0, 0.0]], "the_16_nearest_atoms_from_the_guest_by_charge_Å": {"+6": [["O", -1.92, 0.06, 0.03], ["O", 0.03, -1.93, 0.06], ["O", 0.06, 0.03, -1.93], ["O", -0.11, 1.95, 0.11], ["O", 0.11, -0.11, 1.95], ["O", 1.96, 0.11, -0.12], ["Dy", 1.93, -1.47, 1.63], ["Dy", -1.47, 1.63, 1.93], ["Dy", 1.63, 1.93, -1.47], ["Dy", -1.7, -1.69, -1.69], ["O", -0.15, -2.8, -2.7], ["O", -2.8, -2.7, -0.14], ["O", -2.71, -0.14, -2.8], ["O", 2.97, 0.16, 2.65], ["O", 2.64, 2.98, 0.16], ["O", 0.16, 2.65, 2.97]], "+5": [["O", -0.11, 0.01, -1.9], ["O", -0.17, -0.09, 1.92], ["O", 1.98, 0.05, 0.06], ["O", -0.07, -2.04, 0.1], ["O", 0.16, 2.05, 0.08], ["O", -2.17, 0.06, -0.17], ["Dy", 1.65, -1.72, -1.6], ["Dy", -1.65, 1.91, -1.38], ["Dy", 1.45, 1.61, 1.91], ["Dy", -1.96, -1.48, 1.54], ["O", 2.66, -0.21, -2.78], ["O", 0.14, -2.82, -2.68], ["O", 2.81, -2.76, -0.11], ["O", -0.18, 2.61, 3.0], ["O", -0.18, 2.93, -2.72], ["O", -3.0, 0.14, 2.67]], "+4": [["O", -1.37, -0.83, 1.22], ["O", -0.84, -1.22, -1.38], ["O", 0.85, 1.22, 1.38], ["O", 1.38, 0.86, -1.22], ["O", 1.23, -1.41, 0.98], ["O", -1.24, 1.41, -0.99], ["Dy", 2.92, -0.02, 0.3], ["Dy", 0.27, 2.92, -0.03], ["Dy", -2.92, 0.01, -0.3], ["Dy", -0.26, -2.93, 0.02], ["Dy", 0.04, -0.3, 2.94], ["Dy", -0.03, 0.31, -2.94], ["O", 1.15, -1.31, -3.75], ["O", -1.14, 1.31, 3.76], ["O", 3.77, -1.16, -1.3], ["O", -3.77, 1.15, 1.3]], "+3": [["O", -1.42, -1.0, -1.24], ["O", 1.42, 1.0, 1.24], ["O", 1.23, -1.42, -1.0], ["O", 1.0, 1.24, -1.42], ["O", -1.23, 1.42, 1.0], ["O", -1.0, -1.24, 1.42], ["Dy", 2.88, 0.02, -0.31], ["Dy", -0.31, -2.88, -0.02], ["Dy", -0.02, 0.31, 2.88], ["Dy", 0.02, -0.31, -2.88], ["Dy", -2.88, -0.02, 0.31], ["Dy", 0.31, 2.89, 0.02], ["O", 3.74, -1.15, 1.3], ["O", -3.74, 1.15, -1.3], ["O", 1.3, -3.74, 1.15], ["O", -1.3, 3.74, -1.15]], "+2": [["O", -1.45, -1.04, -1.26], ["O", 1.45, 1.04, 1.26], ["O", 1.06, 1.23, -1.47], ["O", -1.06, -1.23, 1.47], ["O", 1.25, -1.46, -1.09], ["O", -1.25, 1.46, 1.09], ["Dy", -0.31, -2.8, -0.02], ["Dy", 0.31, 2.8, 0.02], ["Dy", -2.83, -0.01, 0.33], ["Dy", 2.83, 0.01, -0.33], ["Dy", 0.03, -0.32, -2.87], ["Dy", -0.03, 0.32, 2.87], ["O", -1.3, 3.72, -1.15], ["O", 1.3, -3.72, 1.15], ["O", -3.73, 1.16, -1.3], ["O", 3.73, -1.16, 1.3]], "+1": [["O", 1.11, 1.26, -1.5], ["O", -1.11, -1.26, 1.5], ["O", -1.5, -1.11, -1.26], ["O", 1.5, 1.11, 1.26], ["O", -1.26, 1.5, 1.11], ["O", 1.26, -1.5, -1.11], ["Dy", -0.32, -2.79, -0.02], ["Dy", 0.32, 2.79, 0.02], ["Dy", -0.01, 0.32, 2.79], ["Dy", 0.01, -0.32, -2.79], ["Dy", -2.79, -0.01, 0.32], ["Dy", 2.79, 0.01, -0.32], ["O", -1.3, 3.72, -1.16], ["O", 1.3, -3.72, 1.16], ["O", -3.72, 1.16, -1.3], ["O", 3.72, -1.16, 1.3]], "0": [["O", -1.25, 1.52, 1.18], ["O", 1.18, 1.25, -1.52], ["O", -1.52, -1.18, -1.25], ["O", 1.26, -1.53, -1.17], ["O", 1.53, 1.16, 1.26], ["O", -1.17, -1.26, 1.53], ["Dy", 0.31, 2.74, -0.01], ["Dy", -0.01, -0.31, -2.74], ["Dy", -2.74, 0.01, 0.31], ["Dy", 0.02, 0.3, 2.75], ["Dy", -0.3, -2.75, 0.02], ["Dy", 2.75, -0.02, -0.3], ["O", -1.3, 3.73, -1.16], ["O", -3.73, 1.16, -1.3], ["O", -1.16, 1.3, -3.73], ["O", 3.74, -1.17, 1.31]]}}}, "notes": {"on all the methods": ["Charges from +6 to 0 were calculated, in a supercell of 80 atoms whose images lie 10.6 Å apart. There, at one mean-value k-point, away from Γ, VASP relaxed 120 defect structures with PBEsol, and then, with r²SCAN, the best at each charge that the defect held. A relaxation stops, often at its first step in the second functional, once it is predicted to gain under 4 meV more in the first or 8 meV in the second (16 after its first step), and that gain is counted. One that runs out of steps may have up to 50 meV left. The size correction (after Kumagai and Oba) uses a static permittivity of 12.7. Of the structures in PBEsol, 84 began from random places, at charges of +6, +5, +4, +3, +2, +1 and 0. Where PBEsol left other forms near the best there, the lowest few were relaxed in r²SCAN too. That stage, with its finds carried to nearby charges, lowered the first supercell's own state by 0.16 eV at +4. Since the first supercell's size can decide between close structures, four more of them, at charges of +6 and +5, were relaxed in r²SCAN in a larger one too. So were two that came of relaxing a winner's structure at a nearby charge in the first supercell, at charges of +4 and +3. For the charge +6 such a structure lies 0.59 eV (11% of HSE06's gap) below the earlier choice there, and 0.05 eV below it in the first supercell. It takes that one's place in both cells. For the charge +5 such a structure lies 0.24 eV (4% of HSE06's gap) below the earlier choice there, and 0.20 eV above it in the first supercell. It takes that one's place in both cells. A structure that was replaced didn't go on to the hybrids, in which it could be the lower.", "Only its likeliest places and some random ones were calculated, so a lower one may have been missed.", "A guest that takes a host atom's site, and leaves that atom between the others, can count as this defect too, but the search often misses such forms. The values aren't compared with those of the two as separate defects, which may cost less.", "Only the nearest neighbours are listed, so longer bonds may be left out.", "Every value leaves out spin–orbit coupling, which in r²SCAN narrows the host's gap by 0.02 eV (0%).", "The host was relaxed with its symmetry kept. On a coarser k-mesh that both codes took, VASP's gap with the supercell's PAW files differs from our DFT code's in HSE06 by +0.041 eV (+0.7%), and in DD-RSH-CAM by +0.044 eV (+0.7%). The conduction-band bottom is set by our DFT code's gap, so depths below it from VASP's cells would change by as much against VASP's own.", "DD-RSH-CAM's share of exact exchange comes from the electronic permittivity in r²SCAN, and wasn't made self-consistent. Fitted to the screening in the random-phase approximation on r²SCAN's bands, its inverse range is 1.41 Å⁻¹.", "The search can still miss a lower structure. In 91 settled defects of a random sample, twelve further random starting structures at each charge that they held lowered the least energy at some Fermi level by over 0.1 eV in 11, in r²SCAN's first supercell. The median of those falls was 0.4 eV (17% of the gap), and the largest 1.9 eV. Counting unstable charges too, 27 of 424 states fell by over 0.1 eV. This record's values include no such further random structures.", "Our DFT code ran the hybrids, and any G₀W₀, on VASP's lattice, where its own r²SCAN has this crystal under a pressure of 3.3 GPa. ", "At a charge of +4, the stage with random starts replaced the search's earlier state, for a gain of under 0.5 eV. That earlier state didn't go on to any larger supercell or hybrid, where it could be the lower. ", "To scale any error here, 0.1 eV is 1.8% of this crystal's gap in HSE06. The tests and other runs of ours that the methods' notes cite mostly used earlier builds of the programs."], "on r²SCAN": ["Aligned by the mean electrostatic potential, HSE06's valence-band top lies 0.75 eV below r²SCAN's, and its conduction-band bottom 0.18 eV above r²SCAN's, whose gap is 4.52 eV with the supercell's settings. The 4f electrons of Dy are held in the core, so any band edge, level or trapping that they would bring is left out. Unless it is said below, a deep level stays put while those edges move, so its depth changes by that edge's shift.", "With r²SCAN, VASP also relaxed the states that are stable or nearly so in a larger supercell, of 160 atoms whose images lie 15.0 Å apart, and corrected them likewise. That changed their energies by −0.11 eV at +6, −0.16 eV at +5, +0.16 eV at +4, +0.06 eV at +3, +0.01 eV at +2, −0.02 eV at +1 and −0.03 eV at 0. The results include those changes, while the structures and the relaxation that follows a capture are the first cell's. Any other charge takes the change of the nearest one that was repeated, or of that one's earlier structure where the larger cell chose another. Counting from the valence-band top, and with the structures that the larger cell chose, the first cell alone gave (+6/+5) at 0.95 eV; (+5/+4) at 0.98 eV; (+4/+3) at 1.53 eV; (+3/+2) at 2.97 eV; (+2/+1) at 3.19 eV; (+1/0) at 4.19 eV. A still larger cell might move (+5/+4) by up to as much again, either way.", "At a charge of +4, with two unpaired electrons and 81% of the atoms' spin on one Mo, it has 6 O at 2.02 to 2.12 Å. At a charge of +3, with three unpaired electrons and 83% of the atoms' spin on one Mo, it has 6 O at 2.13 Å. At a charge of +5, with one unpaired electron and 76% of the atoms' spin on one Mo, it has 6 O at 1.90 to 2.17 Å, and one Dy atom has moved 0.7 Å away from it. At a charge of +2, with two unpaired electrons and 84% of the atoms' spin on one Mo, it has 6 O at 2.20 Å. At a charge of +6, it has 6 O at 1.93 to 1.97 Å, and one Dy atom has moved 0.8 Å away from it.", "At a charge of +2 the defect can capture a hole from the valence-band top, which frees 2.92 eV. The atoms then move, by 2.2 amu^½ Å in mass-weighted distance, and give 0.87 eV to phonons, so the emission peaks at 2.05 eV. Of that relaxation, 0.34 eV is the correction for the cell's size, mostly for the ions' polarisation beyond it. The motion and its forces are only those within the cell. By the forces that set off that motion, the phonons' mean energy is 55 meV, and so the Huang–Rhys factor is 16. That makes the band 0.52 eV wide at half its height in the cold, and 0.58 eV at 300 K. The two states' parabolas cross 1.2 eV up, which is the classical barrier to capture without light. Any error in HSE06's gap passes into these energies. Stiff modes rule the phonons' mean energy, so the Huang–Rhys factor is a lower bound. This isn't the light of a transition within Mo's own d or f shells, which wasn't calculated. The hole is taken from its band's edge, though by this method it first traps itself in this crystal, by 0.48 eV, which would lower the zero-phonon line by as much. In our tests of an earlier version of this method in GaN, emission peaks were 0.15 to 0.9 eV too low, or 4 to 26% of its gap.", "Where Mo has a partly filled d or f shell, its levels are less sure, since r²SCAN misplaces such a shell. No run was made at a negative charge, since the search stops where PBEsol shows no level of the defect's own for more electrons, so such a state isn't ruled out. At a charge of +6 the correction for the cell's size is 5.9 eV. It takes the charge as a point, and hasn't been tested here at so high a charge, so what rests on that state is less sure than usual.", "With the Fermi level less than 1.72 eV above the valence-band top its energy is below zero, so it would form until it had pushed the Fermi level back.", "The size correction reaches 5.9 eV in the first supercell, so the energy at a charge of +6, +5, +4 and +3 is less sure. The charges +4 and +2 are stable by 0.12 eV at most, which is within this method's error, so they may not all be stable. Its structure at a charge of +1 and 0 isn't described here, and may differ by bonds that are broken or made. HSE06 often makes so wide a gap too narrow, by a few tenths of an eV or, in the widest, by over 2 eV, so levels may lie further from one edge or both than is given, and one just inside the true gap may be missed. The edges' error also passes into the formation energies of charged states, and of those with a shallow or localised carrier.", "The chemical potentials rest on energies at 0 K in r²SCAN, by our DFT code, of the elements, the host and any competing phases, each relaxed within its symmetry and searched for lower magnetic states in small cells. Those phases were picked from lists of known and predicted crystals by earlier calculations and learned potentials' estimates, so one may have been missed. Unmeasured cells that seem to be only the host with a little of the guest weren't counted.", "In our DFT code's runs too the 4f electrons of Dy were held in the core, which can put a potential that is counted from the metal some tenths of an eV off."], "on HSE06": ["Our DFT code then relaxed the perfect cell and seven of the defect's structures in HSE06, on the same lattice. The perfect cell's atoms hardly moved. The valence-band top and the gap of 5.46 eV are HSE06's by our DFT code for the crystal's own cell, whose atoms were relaxed likewise, but on a k-mesh and with its symmetry kept. That widened the gap by 0.01 eV. The 4f electrons of Dy are held in the core, so any band edge, level or trapping that they would bring is left out.", "At each structure's end our DFT code searched for a lower electronic state, with the net spin free. The atoms were held in that search, so it can miss a state that is lower only once they have moved. For the states that count it found none more than 0.03 eV lower.", "With r²SCAN, VASP also relaxed the states that are stable or nearly so in a larger supercell, of 160 atoms whose images lie 15.0 Å apart, and corrected them likewise. That changed their energies by −0.11 eV at +6, −0.16 eV at +5, +0.16 eV at +4, +0.06 eV at +3, +0.01 eV at +2, −0.02 eV at +1 and −0.03 eV at 0. HSE06 wasn't run in that cell, and its energies at those charges are given the same changes. A still larger cell might move a level by up to as much again, either way. Any other charge takes the change of the nearest one that was repeated, or of that one's earlier structure where the larger cell chose another.", "As the Fermi level rises through the gap, the defect's charge goes from +6 to +5, then +4, then +3, then +2, then +1, then 0. (+6/+5) lies 0.64 eV above the valence-band top and 4.82 eV below the conduction-band bottom. (+5/+4) lies 1.11 eV above the valence-band top and 4.36 eV below the conduction-band bottom. (+4/+3) lies 1.33 eV above the valence-band top and 4.13 eV below the conduction-band bottom. (+3/+2) lies 2.83 eV above the valence-band top and 2.63 eV below the conduction-band bottom. (+2/+1) lies 3.18 eV above the valence-band top and 2.28 eV below the conduction-band bottom. (+1/0) lies 4.25 eV above the valence-band top and 1.22 eV below the conduction-band bottom. No negative state was found to be stable in the gap.", "Counting from the valence-band top, the study from r²SCAN's energies, in HSE06's gap of 5.45 eV on r²SCAN's structure, has (+6/+5) at 0.90 eV; (+5/+4) at 1.30 eV; (+4/+3) at 1.44 eV; (+3/+2) at 2.92 eV; (+2/+1) at 3.16 eV; (+1/0) at 4.19 eV.", "At a charge of +4, with two unpaired electrons and 69% of the atoms' spin on one Mo, it has 6 O at 2.00 to 2.10 Å. At a charge of +5, with one unpaired electron and 69% of the atoms' spin on one Mo, it has 6 O at 1.88 to 2.16 Å, and one Dy atom has moved 0.7 Å away from it. At a charge of +3, with three unpaired electrons and 71% of the atoms' spin on one Mo, it has 6 O at 2.12 Å. At a charge of +6, it has 6 O at 1.91 to 1.95 Å, and one Dy atom has moved 0.8 Å away from it. At a charge of +2, with two unpaired electrons and 73% of the atoms' spin on one Mo, it has 6 O at 2.19 Å.", "The defect's own relaxation in HSE06 gained 0.05 eV at +6, 0.04 eV at +5, 0.03 eV at +4, 0.02 eV at +3, 0.02 eV at +2, 0.01 eV at +1 and 0.01 eV at 0.", "At a charge of +2 the defect can capture a hole from the valence-band top, which frees 2.83 eV. The atoms then move, by 2.2 amu^½ Å in mass-weighted distance, and give 0.91 eV to phonons, so the emission peaks at 1.92 eV. Of that relaxation, 0.35 eV is the correction for the cell's size, mostly for the ions' polarisation beyond it. The motion and its forces are only those within the cell. By the forces that set off that motion, the phonons' mean energy is 58 meV, and so the Huang–Rhys factor is 16. That makes the band 0.54 eV wide at half its height in the cold, and 0.60 eV at 300 K. The two states' parabolas cross 1.0 eV up, which is the classical barrier to capture without light. Any error in HSE06's gap passes into these energies. Stiff modes rule the phonons' mean energy, so the Huang–Rhys factor is a lower bound. This isn't the light of a transition within Mo's own d or f shells, which wasn't calculated. This hybrid's light, as it's calculated here, wasn't checked against measurement.", "Where Mo has a partly filled d or f shell, its levels are less sure, since its starting structures and spins come from semilocal functionals, and a hybrid too can misplace such a shell. No run was made at a negative charge, since the search stops where PBEsol shows no level of the defect's own for more electrons, so such a state isn't ruled out. At a charge of +6 the correction for the cell's size is 4.8 eV. It takes the charge as a point, and hasn't been tested here at so high a charge, so what rests on that state is less sure than usual.", "The charge +4 is stable by only 0.11 eV, which is within this method's error, so it may not be stable at all. HSE06 often makes so wide a gap too narrow, by a few tenths of an eV or, in the widest, by over 2 eV, so levels may lie further from one edge or both than is given, and one just inside the true gap may be missed."], "on DD-RSH-CAM": ["Our DFT code then relaxed the perfect cell and seven of the defect's structures in DD-RSH-CAM, on the same lattice. The perfect cell's atoms hardly moved. The valence-band top and the gap of 6.73 eV are DD-RSH-CAM's by our DFT code for the crystal's own cell, whose atoms were relaxed likewise, but on a k-mesh and with its symmetry kept. That narrowed the gap by 0.01 eV. The 4f electrons of Dy are held in the core, so any band edge, level or trapping that they would bring is left out. DD-RSH-CAM's share of exact exchange falls from 100% at short range to 25% at long range, which is the inverse of the crystal's electronic permittivity, and is half way between at 0.3 Å.", "At each structure's end our DFT code searched for a lower electronic state, with the net spin free. The atoms were held in that search, so it can miss a state that is lower only once they have moved. For the states that count it found none more than 0.03 eV lower.", "With r²SCAN, VASP also relaxed the states that are stable or nearly so in a larger supercell, of 160 atoms whose images lie 15.0 Å apart, and corrected them likewise. That changed their energies by −0.11 eV at +6, −0.16 eV at +5, +0.16 eV at +4, +0.06 eV at +3, +0.01 eV at +2, −0.02 eV at +1 and −0.03 eV at 0. DD-RSH-CAM wasn't run in that cell, and its energies at those charges are given the same changes. A still larger cell might move a level by up to as much again, either way. Any other charge takes the change of the nearest one that was repeated, or of that one's earlier structure where the larger cell chose another.", "As the Fermi level rises through the gap, the defect's charge goes from +6 to +5, then +4, then +3, then +2, then +1, then 0. (+6/+5) lies 1.28 eV above the valence-band top and 5.44 eV below the conduction-band bottom. (+5/+4) lies 1.66 eV above the valence-band top and 5.07 eV below the conduction-band bottom. (+4/+3) lies 2.08 eV above the valence-band top and 4.64 eV below the conduction-band bottom. (+3/+2) lies 3.91 eV above the valence-band top and 2.82 eV below the conduction-band bottom. (+2/+1) lies 4.23 eV above the valence-band top and 2.50 eV below the conduction-band bottom. (+1/0) lies 5.31 eV above the valence-band top and 1.41 eV below the conduction-band bottom. No negative state was found to be stable in the gap.", "Counting from the valence-band top, the study from r²SCAN's energies, in HSE06's gap of 5.5 eV, has (+6/+5) at 0.90 eV; (+5/+4) at 1.30 eV; (+4/+3) at 1.44 eV; (+3/+2) at 2.92 eV; (+2/+1) at 3.16 eV; (+1/0) at 4.19 eV. That puts (+6/+5) 4.55 eV, (+5/+4) 4.15 eV, (+4/+3) 4.01 eV, (+3/+2) 2.54 eV, (+2/+1) 2.30 eV and (+1/0) 1.27 eV below HSE06's conduction-band bottom.", "At a charge of +4, with two unpaired electrons and 72% of the atoms' spin on one Mo, it has 6 O at 1.99 to 2.09 Å. At a charge of +5, with one unpaired electron and 70% of the atoms' spin on one Mo, it has 6 O at 1.87 to 2.16 Å, and one O atom has moved 0.7 Å towards it. At a charge of +3, with three unpaired electrons and 74% of the atoms' spin on one Mo, it has 6 O at 2.11 Å. At a charge of +6, it has 6 O at 1.88 to 1.93 Å, and one Dy atom has moved 0.8 Å away from it. At a charge of +2, with two unpaired electrons and 76% of the atoms' spin on one Mo, it has 6 O at 2.18 Å.", "The defect's own relaxation in DD-RSH-CAM gained 0.18 eV at +6, 0.11 eV at +5, 0.07 eV at +4, 0.04 eV at +3, 0.02 eV at +2, 0.01 eV at +1 and 0.01 eV at 0.", "At a charge of +2 the defect can capture a hole from the valence-band top, which frees 3.91 eV. The atoms then move, by 2.3 amu^½ Å in mass-weighted distance, and give 0.99 eV to phonons, so the emission peaks at 2.92 eV. Of that relaxation, 0.36 eV is the correction for the cell's size, mostly for the ions' polarisation beyond it. The motion and its forces are only those within the cell. By the forces that set off that motion, the phonons' mean energy is 59 meV, and so the Huang–Rhys factor is 17. That makes the band 0.57 eV wide at half its height in the cold, and 0.63 eV at 300 K. The two states' parabolas cross 2.2 eV up, which is the classical barrier to capture without light. Any error in DD-RSH-CAM's gap passes into these energies. Stiff modes rule the phonons' mean energy, so the Huang–Rhys factor is a lower bound. This isn't the light of a transition within Mo's own d or f shells, which wasn't calculated. This hybrid's light, as it's calculated here, wasn't checked against measurement.", "Where Mo has a partly filled d or f shell, its levels are less sure, since its starting structures and spins come from semilocal functionals, and a hybrid too can misplace such a shell. No run was made at a negative charge, since the search stops where PBEsol shows no level of the defect's own for more electrons, so such a state isn't ruled out. At a charge of +6 the correction for the cell's size is 5.0 eV. It takes the charge as a point, and hasn't been tested here at so high a charge, so what rests on that state is less sure than usual.", "In our tests on oxides of Zn, Cd or main-group metals, DD-RSH-CAM's gap was usually wider than the measured one, in nine of them by 0.7 eV on average. So this gap may be too wide, and levels may lie nearer one edge or both than is given."]}, "run_times": ["HSE06 single point, with a search for lower states, in our DFT code, 2 runs (80 to 81 atoms): 390 to 723 s each on 8 vCPUs (AMD EPYC).", "HSE06 relaxation, with a search for lower states, in our DFT code, 8 runs (80 to 81 atoms): 262 to 7,480 s each on 8 vCPUs (AMD EPYC, Intel Xeon).", "HSE06 band edges of the host in our DFT code (40 atoms): 62 s on 16 vCPUs (AMD EPYC).", "HSE06 relaxation of the host's own cell in our DFT code (40 atoms): 125 s on 8 vCPUs (AMD EPYC).", "HSE06 band edges of the host in our DFT code (40 atoms): 200 s on 8 vCPUs (Intel Xeon).", "DD-RSH-CAM single point, with a search for lower states, in our DFT code, 2 runs (80 to 81 atoms): 574 to 1,038 s each on 8 vCPUs (AMD EPYC).", "DD-RSH-CAM relaxation, with a search for lower states, in our DFT code, 8 runs (80 to 81 atoms): 232 to 5,462 s each on 8 vCPUs (AMD EPYC, Intel Xeon).", "DD-RSH-CAM band edges of the host in our DFT code (40 atoms): 78 s on 16 vCPUs (AMD EPYC).", "DD-RSH-CAM relaxation of the host's own cell in our DFT code (40 atoms): 244 s on 8 vCPUs (AMD EPYC).", "DD-RSH-CAM band edges of the host in our DFT code (40 atoms): 572 s on 8 vCPUs (Intel Xeon).", "HSE06 single point of a reference in our DFT code (1 atoms): 21 s on 8 vCPUs (AMD EPYC).", "r²SCAN single point, with a search for lower states, in our DFT code, 8 runs (80 to 81 atoms): 59 to 496 s each on 8 vCPUs (AMD EPYC, Intel Xeon).", "r²SCAN single point of a reference in our DFT code (1 atoms): 4 s on 8 vCPUs (AMD EPYC).", "G₀W₀ of the host in our DFT code (40 atoms): 27 s on 16 vCPUs (Intel Xeon).", "G₀W₀ of a doped supercell in our DFT code, 2 runs (81 atoms): 123 to 133 s each on 16 vCPUs (Intel Xeon)."]}